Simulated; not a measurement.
{"formula": "HgBiAs", "space_group": "Cmcm", "property": "orbital make-up of the electronic states", "method": {"name": "r²SCAN+rVV10, with Löwdin's projections of the states", "program": "our DFT code", "known_error": "In our tests on 61 crystals, our DFT code and VASP agreed within 0.05 eV on a centre and 1 point on a share nine times in ten, but another choice of orbitals often changes a share by 10 to 60% of itself, and typically moves a centre by 0.1 eV, or by 0.3 for an early metal's d and 0.7 for a metal's p."}, "notes": ["Our DFT code projects the states on free atoms' orbitals, made orthogonal by Löwdin's method, and our own script averages over energy, so counts and shares are approximate.", "A shell's centre is the mean energy of the middle 80% of its filled states, over all its element's atoms, and its marks are the means around their 10% and 90% points. Its count includes its share of the bonds, so a formally empty shell has one too.", "Energies are from the Fermi level, and states are counted down to −17 eV. A shell may have gaps between its marks, so its centre is a mean and needn't be a level. Weight in a distant band can pull a mark far out, and the centre too.", "Densities of states are of both spins, and are converged to about 5%, except beside narrow peaks and in dips. Those at the Fermi level are averaged over about 0.1 eV, so beside a steep edge they take in its tail.", "The rest of the states lies in shells that aren't named, such as most elements' outer s, or in no orbital, as between the atoms. Most metals' empty p shells aren't projected on, so their neighbours' counts and shares take in part of that weight.", "These states are calculated without spin–orbit coupling, which would split Bi 6p and Hg 5d."], "structure": {"cell": {"a": 4.129, "b": 12.895, "c": 5.956}, "sites": [["Hg", "4c", 0, 0.0192, 0.25], ["Bi", "4c", 0, 0.3315, 0.25], ["As", "4c", 0, 0.6773, 0.25]], "relaxed_in": "r²SCAN+rVV10", "starting_structure": "a calculated one from the Alexandria database"}, "values": {"filled_shells": {"Hg 5d": {"electrons_per_atom": 9.9, "centre_eV": -7.27, "lower_mark_eV": -7.9, "upper_mark_eV": -6.7}, "Bi 6s": {"electrons_per_atom": 1.9, "centre_eV": -11.04, "lower_mark_eV": -13.3, "upper_mark_eV": -5.3}, "Bi 6p": {"electrons_per_atom": 2.9, "centre_eV": -3.5, "lower_mark_eV": -9.0, "upper_mark_eV": -1.0}, "As 4s": {"electrons_per_atom": 1.8, "centre_eV": -10.71, "lower_mark_eV": -13.2, "upper_mark_eV": -5.2}, "As 4p": {"electrons_per_atom": 3.7, "centre_eV": -2.98, "lower_mark_eV": -7.5, "upper_mark_eV": -0.8}}, "states_at_the_fermi_level_per_eV_per_atom": 0.32, "mean_states_per_eV_per_atom_in_ranges_from_the_fermi_level": {"−1.5 to 0 eV": 0.4, "−0.3 to 0 eV": 0.3, "0 to 0.3 eV": 0.27, "0 to 1.5 eV": 0.42}, "shares_at_the_fermi_level_percent": {"As 4p": 36, "Bi 6p": 33, "Bi 6s": 3, "As 4s": 2, "Hg 5d": 1, "the rest": 24}, "states_at_the_fermi_level_per_eV_per_atom_of_its_element": {"Hg 5d": 0.012, "Bi 6s": 0.03, "Bi 6p": 0.32, "As 4s": 0.021, "As 4p": 0.34}}, "ground_state": {"method": "r²SCAN+rVV10", "program": "our DFT code", "energy_above_hull_meV_per_atom": 74, "magnetic_order": "none"}, "notes_on_the_results": {"notes": ["Within 1.5 eV of the Fermi level the density of states, per eV and atom and averaged over about 0.1 eV, is highest (0.52) at the upper end of that range. Within 1.5 eV of the Fermi level it is lowest (0.24) at +0.25 eV."]}, "run_times": {"this_property": ["Our DFT code, r²SCAN+rVV10 single point with density of states (6 atoms, 486 k-points, 3,179-point k-mesh for the density of states): 22 s on 16 vCPUs (AMD EPYC)."]}}